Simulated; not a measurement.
{"formula": "BaMg3Ir", "space_group": "Pm-3m", "property": "plasma frequency and Fermi velocity", "method": {"name": "r²SCAN", "program": "The DFT code and BoltzTraP2 26.3.1", "known_error": "In our tests on 28 metals, its plasma frequencies missed the measured ones by 13% in the median and were mostly too high, most of all in the magnets Fe and FeSn, at 1.7 and 2.6 times the measured."}, "notes": ["BoltzTraP2 interpolated the bands from 168 irreducible k-points. The sums over the Fermi surface are at 300 K, without spin–orbit coupling. The plasma frequency is Drude's, unscreened. All electrons are taken to have one mean free path λ, which isn't calculated. Correlations that make electrons heavier are left out."], "values": {"plasma_frequency_eV": 4.36, "rms_fermi_velocity_1e5_m_per_s": 6.09, "resistivity_times_mean_free_path_1e-16_ohm_m2": 17.3}, "structure": {"cell": {"a": 5.131}, "sites": [["Ba", "1a", 0, 0, 0], ["Mg", "3c", 0, 0.5, 0.5], ["Ir", "1b", 0.5, 0.5, 0.5]], "relaxed_in": "r²SCAN", "starting_structure": "a calculated one from the Alexandria database"}, "ground_state": {"method": "r²SCAN", "program": "dft", "energy_above_hull_meV_per_atom": 20, "magnetic_order": "none"}, "notes_on_the_results": {"notes": ["On their own k-mesh, these sums have 0.53 states per eV and atom at the Fermi level."]}, "run_times": {"this_property": ["r²SCAN single point with band energies, 5 runs (5 atoms, 500 k-points): from 9 s (bands at 35 k-points) to 18 s (bands at 320 k-points) on 4 vCPUs (AMD EPYC), summing to 61 s.", "BoltzTraP2, band interpolation and Boltzmann transport, 3 runs (5 atoms, 5 bands): from 6 s (168 irreducible k-points) to 9 s (35 irreducible k-points) on 4 vCPUs (AMD EPYC), summing to 22 s.", "Together these used 5.5 vCPU-minutes."]}}